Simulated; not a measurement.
{"material": "amorphous SiO₂/largely crystalline HfO₂ with an oxide layer of 50% Gd and 50% Ta", "family": "dipole layers between amorphous silica and largely crystalline hafnia", "design": {"dopant": "Gd", "codopant": "Ta", "share": 50}, "added_cations_1e14_per_cm2": {"Gd": 3.63, "Ta": 3.63}, "method": "Learned potentials made this structure. NEP89 quenched the two films, and PET-MAD relaxed them, and then, with every mass set to 25 u, melted the middle of the stack at 5000 K, held it at 3200 K for 4.5 ps, cooled it to 1400 K in 9 ps and then to 100 K, and relaxed it. r²SCAN in VASP at 420 eV (PAW, Γ point, dipole correction) then relaxed it for up to 12 steps, towards 0.12 eV/Å. Atoms tagged 0 stayed where the potentials put them, and those tagged 2 moved as one body. A threshold shift is the vacuum step of a blank, which is the same stack with a layer of HfO₂, less this stack's. The learned potential is poor for open 4f shells, so it melted Y in place of Gd, and only the DFT relaxation tells the two apart. There Gd is trivalent, with its 4f electrons held in the core, so their levels are left out of the gap. Our DFT code has no PAW file of Eu, Gd or Yb with 4f in the core, so VASP calculated these cells. The undoped ones are our DFT code's.", "check_against_measurements": "This method missed its check: for six elements, differences between mean shifts were 0.32 V off, where 0.25 was allowed and predicting no change gives 0.44. That supports a large change's direction, and not its size. The other quantities are unchecked. Measured with Gd alone, in other stacks: about −0.35 V from a cap of unknown dose, though +0.11 V without the gate's silicon overlayer (Caraveo-Frescas et al., Applied Physics Letters, 2012).", "limits": "There is no silicon channel, gate metal or fixed charge, and the layer was put at the interface by hand. The potentials have no explicit long-range electrostatics. PET-MAD's energies favour large dipoles more than r²SCAN's do, so it probably exaggerates differences between layers. The slab's free faces can set its gap. The melt's height is fixed by an assumed volume for each oxide, which the added thickness mostly repeats.", "note": "This is one small glass. Its step scatters from glass to glass by 0.6 to 1.2 V, depending on the layer, so only the mean of many is a prediction. A state's shares are of its weight inside VASP's PAW spheres, and another division would give other shares.", "zero_of_the_shifts": "The blank only adds HfO₂ to HfO₂, which should shift nothing, yet its vacuum step lies 0.26 ± 0.05 V from that of the stack with no layer, for an unknown cause. So the zero of these shifts is unsure by about that much, and those from the blank were mostly more negative than the measured ones. This layer's mean shift is negative from the blank and positive from the stack with no layer, so the calculation doesn't show which way it moves a threshold.", "threshold_shift_of_all_cells_V": {"mean": -0.164, "standard_error": 0.07, "cells": 128, "mean_from_the_stack_with_no_layer": 0.1}, "r2SCAN": {"vacuum_step_hafnia_less_silica_eV": -1.302, "slab_gap_eV": 3.843, "highest_filled_state_shares": {"Si": 0.0, "O": 0.92, "Hf": 0.08, "Gd": 0.0, "Ta": 0.01}, "lowest_empty_state_shares": {"Si": 0.0, "O": 0.13, "Hf": 0.16, "Gd": 0.01, "Ta": 0.69}, "threshold_shift_V": -0.224, "largest_force_left_eV_per_angstrom": 0.113, "dopants": {"Gd": {"effective_coordination_number": 4.76, "oxygen_bond_angstrom": 2.275, "share_of_its_oxygens_on_Si": 0.59, "share_of_its_oxygens_on_Hf": 0.35}, "Ta": {"effective_coordination_number": 4.98, "oxygen_bond_angstrom": 1.947, "share_of_its_oxygens_on_Si": 0.1, "share_of_its_oxygens_on_Hf": 0.76}}, "Si_O_Si_bridges": 42, "oxygens_on_one_Si": 12, "O_O_bonds": 0}, "structure_from_the_learned_potentials": {"cell_angstrom": [10.5, 10.5, 30.0], "elements": "Si Si O O Si O Si O Si Si O O O O O O Si O O Si O O Si O O O O O Si O O O O Si O O Si Si O O Si O Si Si O O Si Si O O O O O O Si O O O O O O O Si O O Si O Si Si O O Si O O O Hf Hf O Hf Hf O Hf Hf O O O O O O Hf O O O O O O O O O Hf Hf O O O Hf Hf O O O Hf O O O O Hf O Hf O O Hf Hf O Hf Hf Hf Hf O O O O O Hf O Hf O O O O O Hf O O O Hf O Gd Gd O O O Ta Gd Ta O O O O O O O O O O O Ta Ta Gd O", "tags": "101011110001111000100001101100000001100111100011101010011100011000010001112212221112122122111221222121121112122221211122121121211122221121211122111111111111111111111111", "positions_angstrom": [[1.383, 3.469, 12.107], [3.743, 7.962, 6.379], [7.153, 8.15, 12.622], [6.683, 7.696, 8.274], [7.983, 7.531, 13.876], [1.285, 7.894, 9.675], [9.657, 2.126, 13.298], [2.724, 5.618, 9.476], [7.82, 4.75, 7.432], [2.595, 2.684, 7.708], [5.491, 1.182, 6.545], [6.892, 0.783, 14.465], [6.14, 6.945, 10.65], [6.715, 9.844, 16.67], [4.393, 1.202, 10.804], [7.615, 5.301, 8.95], [2.109, 6.927, 8.688], [10.08, 1.79, 8.545], [6.196, 9.689, 10.458], [6.416, 6.373, 9.158], [4.412, 10.348, 8.507], [3.906, 3.559, 8.028], [4.159, 0.345, 6.971], [1.106, 9.552, 12.863], [9.11, 0.38, 16.201], [9.396, 4.462, 7.269], [3.595, 8.712, 14.944], [4.431, 8.785, 17.726], [6.806, 7.455, 6.662], [1.114, 6.364, 7.556], [6.284, 1.548, 9.042], [2.072, 2.208, 9.145], [2.573, 7.153, 5.527], [4.028, 4.717, 9.148], [5.128, 5.672, 8.496], [0.486, 3.383, 10.668], [10.138, 7.98, 9.789], [6.64, 1.864, 7.476], [7.368, 5.939, 6.407], [2.951, 3.084, 12.037], [5.806, 2.018, 14.146], [0.902, 4.923, 12.641], [0.023, 10.209, 11.851], [9.496, 8.738, 6.734], [3.752, 9.564, 6.079], [1.523, 3.654, 7.035], [7.743, 10.307, 15.509], [0.618, 1.992, 9.769], [4.689, 3.957, 10.445], [0.493, 5.216, 5.339], [4.563, 8.703, 12.164], [6.892, 3.44, 7.199], [5.589, 2.548, 12.59], [9.544, 8.254, 8.295], [1.056, 6.641, 5.964], [9.779, 9.134, 10.89], [9.462, 0.528, 12.842], [0.68, 0.738, 10.76], [3.296, 7.754, 7.943], [2.926, 1.389, 6.818], [8.011, 1.134, 7.079], [9.566, 6.596, 10.282], [4.434, 2.712, 11.459], [10.473, 7.84, 5.782], [5.292, 7.533, 6.046], [9.605, 1.288, 7.051], [10.063, 10.273, 6.669], [5.354, 0.381, 9.734], [0.107, 3.94, 6.331], [7.954, 8.522, 6.192], [10.096, 2.412, 5.942], [5.968, 8.384, 11.491], [0.375, 9.306, 20.982], [5.718, 5.84, 21.011], [1.813, 4.02, 22.844], [8.533, 0.519, 24.226], [6.806, 2.162, 19.176], [4.531, 7.524, 22.65], [3.286, 0.521, 24.235], [5.947, 2.27, 23.125], [6.85, 7.851, 18.838], [7.393, 4.719, 15.78], [9.133, 0.311, 20.575], [9.784, 4.023, 22.64], [5.032, 9.265, 20.537], [9.783, 0.522, 22.644], [4.582, 2.274, 24.602], [3.026, 5.688, 21.147], [4.532, 0.524, 22.648], [0.7, 5.771, 23.126], [4.072, 3.091, 16.605], [10.41, 3.473, 18.678], [5.652, 2.184, 20.997], [9.781, 7.522, 22.641], [1.812, 7.523, 22.846], [3.076, 2.418, 20.744], [9.83, 2.273, 24.6], [7.39, 9.272, 24.65], [7.39, 5.767, 24.655], [3.927, 7.305, 20.566], [5.947, 9.271, 23.128], [1.881, 3.731, 14.943], [8.394, 5.663, 19.9], [2.14, 2.271, 24.661], [9.474, 7.489, 20.533], [4.116, 4.136, 20.624], [2.869, 3.99, 18.812], [2.141, 9.272, 24.66], [8.32, 9.051, 20.965], [3.285, 7.521, 24.237], [7.062, 0.521, 22.834], [4.532, 4.028, 22.65], [1.812, 0.521, 22.847], [10.475, 0.598, 19.048], [0.699, 2.27, 23.129], [2.479, 0.354, 19.493], [6.546, 5.925, 19.154], [8.353, 2.414, 20.452], [9.831, 9.267, 24.6], [8.536, 7.517, 24.227], [9.71, 4.063, 20.488], [7.389, 2.268, 24.649], [4.212, 0.689, 20.546], [2.911, 7.982, 16.517], [0.698, 9.27, 23.129], [9.676, 2.566, 16.853], [7.062, 4.021, 22.835], [1.081, 7.51, 15.477], [7.8, 2.867, 17.496], [5.558, 3.922, 19.084], [7.059, 7.519, 22.842], [3.285, 4.021, 24.236], [9.831, 5.768, 24.597], [8.535, 4.018, 24.225], [2.418, 8.122, 19.574], [6.374, 3.322, 14.904], [4.582, 5.772, 24.612], [8.394, 8.917, 14.766], [2.139, 5.772, 24.656], [1.552, 2.223, 19.286], [9.624, 2.397, 14.88], [0.197, 5.788, 21.013], [4.584, 9.273, 24.606], [5.945, 5.768, 23.133], [1.894, 0.611, 14.898], [0.31, 9.594, 15.172], [3.312, 10.005, 13.352], [8.766, 3.222, 12.55], [7.555, 0.26, 19.193], [4.432, 6.241, 18.91], [4.125, 4.715, 17.559], [9.37, 5.162, 11.727], [1.118, 9.375, 19.044], [1.535, 9.409, 17.167], [0.477, 2.452, 20.999], [10.188, 8.121, 18.802], [5.181, 0.855, 18.766], [9.322, 6.664, 13.455], [3.181, 5.926, 16.51], [9.391, 4.612, 16.127], [1.397, 2.076, 17.116], [0.756, 2.274, 12.961], [4.288, 1.467, 14.497], [6.118, 5.345, 17.156], [2.608, 2.219, 15.61], [5.999, 9.499, 18.395], [0.532, 5.563, 14.823], [7.201, 6.427, 14.782]]}, "structure_after_r2SCAN": {"cell_angstrom": [10.5, 10.5, 30.0], "elements": "Si Si O O Si O Si O Si Si O O O O O O Si O O Si O O Si O O O O O Si O O O O Si O O Si Si O O Si O Si Si O O Si Si O O O O O O Si O O O O O O O Si O O Si O Si Si O O Si O O O Hf Hf O Hf Hf O Hf Hf O O O O O O Hf O O O O O O O O O Hf Hf O O O Hf Hf O O O Hf O O O O Hf O Hf O O Hf Hf O Hf Hf Hf Hf O O O O O Hf O Hf O O O O O Hf O O O Hf O Gd Gd O O O Ta Gd Ta O O O O O O O O O O O Ta Ta Gd O", "tags": "101011110001111000100001101100000001100111100011101010011100011000010001112212221112122122111221222121121112122221211122121121211122221121211122111111111111111111111111", "positions_angstrom": [[1.173, 3.483, 12.105], [3.743, 7.962, 6.379], [6.842, 8.144, 12.689], [6.683, 7.696, 8.274], [7.604, 7.463, 13.942], [1.291, 7.92, 9.66], [9.463, 2.05, 13.246], [2.721, 5.617, 9.46], [7.82, 4.75, 7.432], [2.595, 2.684, 7.708], [5.491, 1.182, 6.545], [6.441, 0.684, 14.427], [6.105, 6.95, 10.639], [6.093, 9.753, 16.609], [4.274, 1.25, 10.723], [7.615, 5.301, 8.95], [2.109, 6.927, 8.688], [10.08, 1.79, 8.545], [6.084, 9.714, 10.51], [6.416, 6.373, 9.158], [4.412, 10.348, 8.507], [3.906, 3.559, 8.028], [4.159, 0.345, 6.971], [0.891, 9.473, 12.813], [8.485, 0.392, 16.272], [9.396, 4.462, 7.269], [3.175, 8.562, 14.964], [3.741, 8.878, 17.699], [6.806, 7.455, 6.662], [1.114, 6.364, 7.556], [6.284, 1.548, 9.042], [2.072, 2.208, 9.145], [2.573, 7.153, 5.527], [4.028, 4.717, 9.148], [5.128, 5.672, 8.496], [0.379, 3.363, 10.629], [10.143, 7.935, 9.765], [6.64, 1.864, 7.476], [7.368, 5.939, 6.407], [2.753, 3.13, 11.989], [5.411, 1.959, 14.154], [0.6, 4.9, 12.659], [-0.12, 10.17, 11.768], [9.496, 8.738, 6.734], [3.752, 9.564, 6.079], [1.523, 3.654, 7.035], [7.207, 10.222, 15.534], [0.608, 1.983, 9.764], [4.624, 3.974, 10.472], [0.493, 5.216, 5.339], [4.315, 8.643, 12.047], [6.892, 3.44, 7.199], [5.317, 2.506, 12.616], [9.544, 8.254, 8.295], [1.056, 6.641, 5.964], [9.659, 9.097, 10.804], [9.291, 0.45, 12.763], [0.615, 0.702, 10.732], [3.296, 7.754, 7.943], [2.926, 1.389, 6.818], [8.011, 1.134, 7.079], [9.647, 6.522, 10.251], [4.235, 2.726, 11.437], [10.473, 7.84, 5.782], [5.292, 7.533, 6.046], [9.605, 1.288, 7.051], [10.063, 10.273, 6.669], [5.304, 0.42, 9.742], [0.107, 3.94, 6.331], [7.954, 8.522, 6.192], [10.096, 2.412, 5.942], [5.773, 8.379, 11.471], [-0.424, 9.41, 20.837], [4.883, 5.913, 20.867], [0.935, 4.092, 22.693], [7.655, 0.591, 24.075], [6.054, 2.253, 19.045], [3.654, 7.597, 22.5], [2.408, 0.594, 24.084], [5.069, 2.343, 22.974], [6.159, 7.9, 18.853], [6.887, 4.638, 15.869], [8.395, 0.413, 20.432], [8.906, 4.096, 22.489], [4.295, 9.338, 20.494], [8.905, 0.594, 22.493], [3.704, 2.347, 24.451], [2.234, 5.746, 20.932], [3.654, 0.597, 22.497], [-0.178, 5.844, 22.975], [3.587, 3.052, 16.605], [9.723, 3.498, 18.584], [4.855, 2.25, 20.857], [8.903, 7.595, 22.49], [0.934, 7.595, 22.695], [2.299, 2.468, 20.617], [8.952, 2.346, 24.449], [6.512, 9.344, 24.499], [6.512, 5.839, 24.504], [3.155, 7.354, 20.419], [5.069, 9.344, 22.977], [1.532, 3.67, 14.872], [7.604, 5.669, 19.758], [1.262, 2.344, 24.51], [8.615, 7.557, 20.377], [3.328, 4.183, 20.485], [2.167, 4.036, 18.664], [1.263, 9.344, 24.509], [7.562, 9.172, 20.82], [2.407, 7.594, 24.086], [6.184, 0.593, 22.683], [3.654, 4.101, 22.499], [0.934, 0.594, 22.696], [9.73, 0.692, 18.869], [-0.179, 2.343, 22.978], [1.714, 0.387, 19.417], [5.771, 5.982, 19.044], [7.569, 2.507, 20.32], [8.953, 9.34, 24.449], [7.658, 7.59, 24.076], [8.937, 4.12, 20.346], [6.511, 2.341, 24.498], [3.448, 0.74, 20.409], [2.294, 7.962, 16.49], [-0.18, 9.343, 22.978], [9.11, 2.452, 16.798], [6.184, 4.094, 22.684], [0.558, 7.584, 15.386], [7.179, 2.954, 17.42], [4.822, 4.001, 19.003], [6.181, 7.591, 22.691], [2.407, 4.093, 24.086], [8.953, 5.841, 24.446], [7.657, 4.091, 24.074], [1.651, 8.173, 19.453], [5.977, 3.259, 14.914], [3.704, 5.844, 24.461], [7.94, 8.858, 14.848], [1.261, 5.844, 24.506], [0.817, 2.261, 19.199], [9.408, 2.146, 14.846], [-0.639, 5.87, 20.874], [3.706, 9.346, 24.455], [5.067, 5.841, 22.982], [1.54, 0.517, 14.888], [-0.19, 9.65, 15.024], [3.037, 9.882, 13.355], [8.581, 3.154, 12.512], [6.834, 0.372, 19.051], [3.687, 6.349, 18.704], [3.446, 4.746, 17.432], [9.053, 5.173, 11.71], [0.345, 9.42, 18.912], [0.896, 9.427, 17.081], [-0.341, 2.469, 20.879], [9.403, 8.161, 18.673], [4.459, 0.904, 18.656], [8.951, 6.642, 13.471], [2.4, 5.884, 16.354], [8.895, 4.431, 15.991], [0.819, 2.092, 17.052], [0.559, 2.236, 12.908], [3.892, 1.444, 14.492], [5.452, 5.378, 17.068], [2.156, 2.151, 15.599], [5.331, 9.552, 18.343], [0.171, 5.524, 14.866], [6.824, 6.341, 14.816]]}, "run_times": ["melt and quench of 2 cells with the learned potential PET-MAD, 64 runs (168 atoms): 2,312 to 5,656 s each on 4 vCPUs (AMD EPYC, Intel Xeon).", "r²SCAN relaxation in VASP, 128 runs (168 atoms): 1,260 to 5,704 s each on 16 vCPUs (AMD EPYC, Intel Xeon).", "HSE06 single point in VASP, 4 runs (168 atoms): 2,047 to 4,325 s each on 16 vCPUs (AMD EPYC)."]}